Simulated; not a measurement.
{"formula": "Zn2SnGeAs4", "space_group": "I-4", "property": "surface energy and band edges", "of": {"face": "(0 0 1)", "terminations": ["2 As, with ZnGe at 1.38 Å beneath it as cut", "ZnSn, with 2 As at 1.50 Å beneath it as cut"]}, "method": {"name": "r²SCAN on a slab", "program": "dft"}, "notes": ["The cut breaks 6.0 Sn–As (2.61 Å) and 6.0 Zn–As (2.45 Å) bonds per nm², for the two new faces together.", "The slab's two sides differ, so its energy and stress are their means, and any pair of numbers is in the order of the terminations.", "The slab is bare and stoichiometric. A learned potential (PET-OMat) chose its cut.", "The values leave out spin–orbit coupling."], "caution": "Some of these results are doubtful; see the notes after them.", "structure": {"cell": {"a": 5.768, "c": 11.494}, "sites": [["Zn", "2a", 0, 0, 0], ["Zn", "2c", 0, 0.5, 0.25], ["Sn", "2b", 0, 0, 0.5], ["Ge", "2d", 0, 0.5, 0.75], ["As", "8g", 0.236, 0.2392, 0.8698]], "relaxed_in": "r²SCAN", "starting_structure": "a calculated one from the Open Quantum Materials Database", "slab": {"atoms": 64, "thickness_A": 23.0, "surface_cell": {"a": 8.16, "b": 8.16, "gamma": 90.0}}}, "values": {"mean_surface_energy_J_per_m2": null, "ionisation_energy_eV": null, "electron_affinity_eV": null}, "ground_state": {"method": "r²SCAN", "program": "dft", "energy_above_hull_meV_per_atom": 6, "magnetic_order": "none"}, "notes_on_the_results": {"notes": ["As cut, the slab has an electric field inside, from a polar cut or from charge that passes between its sides, and it wasn't relaxed. Another termination of this face needn't have one. Such a field tilts a slab's levels, and makes its energy depend on its thickness. So its figures are unreliable, and none is given as a value.", "The remaining notes are on the crystal's structure and ground state.", "In r²SCAN, a gap as narrow as this crystal's is often half the real one, or less."], "on_the_method": {"known_error": "None applies, since it gives no value."}}, "run_times": {"this_property": ["The learned potential PET-OMat, first guess at the structure, which DFT may not use (8 atoms): 10 s on 4 vCPUs (AMD EPYC).", "The learned potential PET-OMat, screening and relaxations of candidate slabs, 3 runs (at most 128 atoms): from 65 s (1 face) to 4.3 min (14 faces) on 16 vCPUs (AMD EPYC), summing to 6.8 min.", "r²SCAN single point, 29 runs: from 12 s (16 atoms, 96 k-points) to 5.5 min (64 atoms, 48 k-points, cell with vacuum) on 16 vCPUs (AMD EPYC), summing to 46 min.", "r²SCAN single point, 3 runs: from 18 s (8 atoms, 144 k-points) to 46 s (24 atoms, 9 k-points, cell with vacuum) on 4 vCPUs (AMD EPYC), summing to 83 s.", "r²SCAN relaxation in a fixed cell, 10 runs (cell with vacuum): from 44 s (24 atoms, 16 k-points, 7 steps) to 6.2 min (64 atoms, 24 k-points, 7 steps) on 16 vCPUs (AMD EPYC), summing to 24 min.", "r²SCAN single point with band energies, 2 runs (cell with vacuum): 80 s (40 atoms, 16 k-points, bands at 20 k-points) and 4.0 min (64 atoms, 15 k-points, bands at 22 k-points) on 16 vCPUs (AMD EPYC).", "r²SCAN single point with band energies, 2 runs (8 atoms, bands at 1 k-point): 8 s (5×5×5 k-mesh) and 9 s (75 k-points) on 4 vCPUs (AMD EPYC).", "HSE06 single point with band energies (8 atoms, 75 k-points, bands at 3 k-points): 36 s on 16 vCPUs (AMD EPYC).", "HSE06 single point, 4 runs (cell with vacuum): from 11 min (24 atoms, 9 k-points) to 79 min (48 atoms, 6 k-points) on 16 vCPUs (AMD EPYC), summing to 3.0 h.", "Together these used 70 vCPU-hours.", "These runs were for 5 cuts of its faces together."]}}